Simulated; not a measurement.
{"formula": "RbK2IrH6", "space_group": "Fm-3m", "property": "refractive index and optical absorption", "method": {"name": "r²SCAN with spin–orbit coupling, by independent particles, with the shift that would give HSE06's gap without the coupling, and without excitons, local fields or phonons", "program": "dft", "known_error": "In our tests it missed 15 measured gaps of compounds of Tl, Pb or Bi by 0.4 eV on average, mostly too low, and eight refractive indices were 4% too high."}, "notes": ["Each transition is smeared by 0.1 eV, which limits how well an onset is placed.", "If this gap lies between the filled and the empty d levels of Ir, excitations within that shell can absorb light far below it.", "The onsets share the error of HSE06's gap. In our tests on nine compounds of Pd, Pt or Ir without moments, none an oxide, fluoride or chloride, HSE06 missed the measured gap by 0.3 eV on average, either way.", "The remaining notes are on the crystal's structure and ground state.", "The gap in r²SCAN is typically 20 to 30% too narrow, by our tests.", "With spin–orbit coupling a gap in r²SCAN is usually too narrow, so it needn't be nearer the real one than the gap without."], "values": {"refractive_index_at_long_wavelengths": 1.79, "electronic_permittivity": 3.21, "refractive_index_at_589_nm": 1.83, "abbe_number": 29, "onset_of_direct_absorption_at_1_per_μm_eV": 5.17, "onset_above_band_gap_eV": 0.77, "onset_of_direct_absorption_at_10_per_μm_eV": 5.8, "direct_absorption_at_589_nm_per_μm": 0, "efficiency_of_an_ideal_solar_cell_0.5_μm_thick_by_direct_absorption_percent": 0.0}, "structure": {"cell": {"a": 8.496}, "sites": [["Rb", "4a", 0, 0, 0], ["K", "8c", 0.25, 0.25, 0.25], ["Ir", "4b", 0.5, 0.5, 0.5], ["H", "24e", 0.3039, 0, 0]], "relaxed_in": "r²SCAN", "starting_structure": "a calculated one from the Alexandria database"}, "ground_state": {"method": "r²SCAN", "program": "dft", "energy_above_hull_meV_per_atom": 17, "magnetic_order": "none"}, "notes_on_the_results": {"notes": ["Every transition is moved up by 0.94 eV, which without the coupling would make the least direct gap 4.72 eV, as in HSE06. The coupling narrows r²SCAN's least direct gap by 0.32 eV, to 3.47 eV, which the shift makes 4.41 eV. It narrows r²SCAN's band gap by 0.32 eV, and the same change turns the 4.72 eV in HSE06 into 4.40 eV.", "Direct absorption that is under 1 per μm, but can still matter in a thick piece, begins at the least direct gap of 4.41 eV.", "Up to 11 eV, the mean ε₂, smoothed by 0.1 eV, has a peak of 6.8 at 6.7 eV.", "Without the coupling, by the same functional and shift, absorption would reach 1 per μm at 5.40 eV, which is 0.68 eV above its band gap of 4.72 eV; the index at 589 nm would be 1.83; the Abbe number would be 29.4; a film's efficiency would be 0.0%."]}, "run_times": {"this_property": ["HSE06 single point with band energies (10 atoms, 3×3×3 k-mesh, bands at 4 k-points): 7 s on 16 vCPUs (Intel Xeon).", "r²SCAN+SOC single point with band energies (10 atoms, 4×4×4 k-mesh, with a search for the band edges over many further k-points): 6 s on 16 vCPUs (Intel Xeon).", "r²SCAN+SOC single point with independent-particle optics (10 atoms, 5×5×5 k-mesh, 30×30×30 k-mesh for the optics, 126 bands): 3.1 min on 16 vCPUs (Intel Xeon).", "r²SCAN single point with independent-particle optics (10 atoms, 5×5×5 k-mesh, 30×30×30 k-mesh for the optics, 63 bands): 29 s on 16 vCPUs (Intel Xeon).", "r²SCAN single point with independent-particle optics (10 atoms, 5×5×5 k-mesh, 63 bands, k·p interpolation between the k-points): 17 s on 4 vCPUs (Intel Xeon).", "Together these used 61 vCPU-minutes."]}}